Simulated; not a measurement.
{"formula": "CsAgIn2Br8", "space_group": "P-3", "property": "spin–orbit splittings at the band edges", "method": {"name": "r²SCAN with spin–orbit coupling", "program": "dft", "known_error": "In our tests on 11 semiconductors with no atom heavier than tellurium, r²SCAN's split-off energies were typically 5% under the measured ones (in Carrier and Wei, arXiv:cond-mat/0403409), while its gaps are usually too narrow, and its spin splittings have had only one test against measurement (Sakano et al., arXiv:1205.3005)."}, "notes": ["The bands, and so the gap, were made self-consistent with spin–orbit coupling, with no atom moved.", "The crystal has an inversion, which with time reversal keeps every level twofold, so no band's spins are split.", "The remaining notes are on the crystal's structure and ground state.", "r²SCAN+rVV10 puts Cu's and Ag's filled d levels too high, so such a compound's gap is typically 1 to 2 eV too narrow, and can close."], "values": {"r²SCAN_gap_without_the_coupling_eV": 2.39, "r²SCAN_gap_with_the_coupling_eV": 2.35, "valence_top_at": "Γ", "conduction_bottom_at": "Γ", "valence_spin_splitting_meV": 0, "valence_spin_splitting_coefficient_α_eV_Å": 0, "conduction_spin_splitting_meV": 0, "conduction_spin_splitting_coefficient_α_eV_Å": 0}, "structure": {"cell": {"a": 6.893, "c": 9.795}, "sites": [["Cs", "1a", 0, 0, 0], ["Ag", "1b", 0, 0, 0.5], ["In", "2d", "1/3", "2/3", 0.2556], ["Br", "2d", "1/3", "2/3", -0.002], ["Br", "6g", 0.0223, 0.3418, 0.6714]], "relaxed_in": "r²SCAN+rVV10", "starting_structure": "a calculated one from the Alexandria database"}, "ground_state": {"method": "r²SCAN+rVV10", "program": "dft", "energy_above_hull_meV_per_atom": 30, "magnetic_order": "none"}, "notes_on_the_results": {"notes": ["Without the coupling, neither edge is a threefold level that lies clear of the other bands, so no split-off energy is given."]}, "run_times": {"this_property": ["r²SCAN single point, 2 runs (12 atoms): 12 s (24 k-points) and 28 s (150 k-points) on 4 vCPUs (Intel Xeon).", "r²SCAN single point with band energies, 2 runs (12 atoms, 24 k-points): 14 s (bands at 10 k-points) and 23 s (bands at 31 k-points) on 4 vCPUs (Intel Xeon).", "r²SCAN+SOC single point with band energies (12 atoms, 24 k-points, with a search for the band edges over many further k-points): 20 s on 16 vCPUs (Intel Xeon).", "Together these used 10 vCPU-minutes."]}}